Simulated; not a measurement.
{"formula": "Fe2Pt6Au", "space_group": "C2/m", "property": "magnetic ground state among collinear orders", "method": {"name": "r²SCAN", "program": "dft", "known_error": "On metals of V to Ni other than oxides and halides in our tests, it told rightly whether a magnet has a net moment or is an antiferromagnet in 82 of 96, made strong magnets' net moments 14% too large on average, and gave moments to 13 of 22 that have no magnetic order. Its competing phases and elements may have used any of our builds. Put on one zero, their energies agreed within 0.13 meV per atom in nine of ten, but about one magnetic run in fifty ended in another state."}, "notes": ["The moments are spins alone, and a site's is that within a sphere whose radius is about 0.4 of its atom's shortest bond.", "A label such as Pt1 counts that element's sites, in the structure's order.", "The values with spin–orbit coupling rest on a further run, with no atom moved and the spins started along c. All the others leave it out.", "Moments that are too large can reverse the polarisation's sign, as they do in iron.", "r²SCAN puts the magnetic metals Cr, Fe and Co too low in energy beside many of their compounds, so one that has been made can seem unstable, most of all where that element is among its competing phases.", "In our tests r²SCAN made most magnetic metals' net moments too large, a few by over half. A weak moment can be several times too large, and even a large one may not be real."], "caution": "Some of these results are doubtful; see the notes after them.", "values": {"magnetic_order": "ferromagnetic", "kind_of_order_is_decided_in_this_method": true, "net_moment_μB_per_formula_unit": 8.57, "magnetisation_T": 0.74, "site_moments_μB": {"Fe": 3.49, "Pt1": 0.29, "Pt2": 0.33, "Pt3": 0.28, "Au": 0.07}, "spin_polarisation_at_fermi_level_percent": -34, "with_spin_orbit": {"sizes_of_spin_moments_μB": {"Fe": 3.47, "Pt": 0.26}, "net_spin_moment_μB_per_formula_unit": 8.3}, "without_it_on_the_same_k_points": {"sizes_of_spin_moments_μB": {"Fe": 3.49, "Pt": 0.3}, "net_spin_moment_μB_per_formula_unit": 8.53}, "list_of_orders": [{"order": "parallel spins", "energy_meV_per_magnetic_atom": 0}, {"order": "spins opposed in none of the Fe–Fe pairs at 3.92 Å, all at 4.07 Å, none at 4.70 Å and 1/3 at 4.79 Å", "energy_meV_per_magnetic_atom": 41}, {"order": "spins opposed in none of the Fe–Fe pairs at 3.92 Å, none at 4.07 Å, all at 4.70 Å and none at 4.79 Å", "energy_meV_per_magnetic_atom": 46}, {"order": "spins opposed in half of the Fe–Fe pairs at 3.92 Å, none at 4.07 Å, 1/4 at 4.70 Å and 1/4 at 4.79 Å", "energy_meV_per_magnetic_atom": 61}, {"order": "spins opposed in all of the Fe–Fe pairs at 3.92 Å, none at 4.07 Å, half at 4.70 Å and half at 4.79 Å", "energy_meV_per_magnetic_atom": 112}]}, "structure": {"cell": {"a": 8.754, "b": 3.918, "c": 8.285, "beta": 108.23}, "sites": [["Fe", "4i", 0.325, 0, 0.7712], ["Pt", "4i", 0.0017, 0, 0.6691], ["Pt", "4i", 0.3305, 0, 0.446], ["Pt", "4i", 0.3328, 0, 0.1116], ["Au", "2a", 0, 0, 0]], "relaxed_in": "r²SCAN", "starting_structure": "a calculated one from the Alexandria database"}, "ground_state": {"method": "r²SCAN", "program": "dft", "energy_above_hull_meV_per_atom": 77}, "notes_on_the_results": {"notes": ["By their coarse meshes of k-points, the list's energies can be several meV off.", "The polarisation is averaged over about 0.1 eV, and is negative since it favours the minority spin.", "This is the lowest state found from 15 collinear starts. The list's distances and energies, per Fe, are from rougher runs with fewer k-points, on the structure relaxed from parallel spins. With the two compared states relaxed and with the full k-points, the best other state lies 39 meV per Fe higher. The list leaves out further states, from +84 up."]}}